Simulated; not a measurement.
{"what": "The least recoil energy that knocks Br off a surface, as in sputtering and in the ion step of plasma atomic layer etching", "surface": "Si(111), with one H on each top Si atom, then modified (H replaced by Br: 3 in the cell, or 2.6 per nm²)", "kick": "It's given to the Br atom, along the outward normal.", "series": "Other records change the material, its ending, the modifier, its coverage, the kicked atoms or the angle.", "method": "Born–Oppenheimer molecular dynamics in plane-wave PAW DFT, with r²SCAN in VASP, a cutoff of 400 eV and no dipole correction. It has a shifted 2×2 mesh, Gaussian smearing of 0.08 eV, whose free energy it follows, and the PAW files Br, H and Si.", "search": "The kicked atoms are given one common velocity, and the rest start still, at 0 K. Velocity Verlet moves them on VASP's forces, with no thermostat and a time step that keeps each move under about 0.1 Å. As bonds stretch, the electrons are solved again from spin-polarised starts, and a lower state is taken. A trial near the threshold then goes back to about where that state became the lower. The energy that it still gains is added to the outward motion of the kicked atoms and their ligands. A trial ends once the leading atom has turned back, or has come clear, with whatever it carries, by 2.5 Å more than the covalent radii's sum and at least 4 Å, or by 0.8 Å less once it's over the whole slab and pulled by under 0.2 eV/Å. One that does neither in 1.6 ps or 700 steps, or that nears the slab's next image, counts as not leaving. One that is clear counts as leaving if it has energy to spare. That is its kinetic energy along the normal, less the binding that remains and the numerical drift of the total energy, of which a hot molecule, or one with atoms that weren't kicked, is charged only its rise's share. The binding comes from the slab and the fragment calculated apart, each neutral and as it stands. Kicks are tried until one that takes it off and one that doesn't lie within 6%. That assumes that a stronger kick never does less, which can fail where the atom runs into others or can take them with it. Where that seemed likely, a weaker kick was tried too.", "limits": "This is one site and one direction, and counts only the first flight. What leaves is taken to be neutral, and the electrons stay in their lowest state that was found. Their total spin is free to change, which a real flight may be too quick for, and would then cost more. There are no vibrations, which would spread the threshold, and no spin–orbit coupling, which would lower it for a heavy open-shell atom. It isn't the ion energy at which sputtering begins, since an ion passes on only part of its energy, and that has to be turned outwards.", "check_against_measurements": "Three thresholds in r²SCAN were checked against electron-beam damage. A threshold's largest part is the energy to free an atom, which was checked by 24 elements' cohesive energies, without zero-point or spin–orbit terms. In r²SCAN those are a mean of 0.36 eV (6%) off, and the differences between elements 0.51 eV (25%), of which 94% have the right sign. The three thresholds meet the marks that were set beforehand, but those differences miss theirs, of 20%, so a comparison between elemental solids is rough. Its bonds to other elements weren't checked.", "slab": "Br₃H₁₅Si₅₄, over 115 Å². The slab was cut from the bulk crystal, with 3 bilayers and an H-capped back. The lowest bilayer and its H are held. The modified layer is the lowest, in r²SCAN+rVV10 in our DFT code, of those that learned potentials proposed after 7,163 trial structures. A plasma leaves a layer that is less ordered, and often thicker. Its lattice is r²SCAN+rVV10's, from our DFT code. Its free atoms were relaxed in r²SCAN in VASP, to a largest force of 0.04 eV/Å.", "threshold_in_r²SCAN": {"eV": 4.68, "between_eV": [4.566, 4.817], "found": "where the spare energy vanishes, by interpolation", "the_Br_leaves_just_above_it_as": "Br", "ratio_to_the_frozen_removal_energy": 1.27}, "the_kicked_atoms": {"about": "In r²SCAN, before the kick. Bonds are judged by distance, up to 1.25 times the covalent radii's sum, but none is counted between a compound's cations, and only one for an H on a non-metal. Bader's charges scatter by about 0.1 e between like atoms, and divide a bond between the host's own atoms unreliably.", "kicked_mass_Da": 79.9, "depth_of_the_Br_under_the_highest_atom_Å": 0.0, "bonds_to_the_rest_Å": {"Br–Si": [2.25]}, "Bader_charges_e": {"the_kicked_Br": -0.66, "mean_of_the_atoms_that_hold_it": {"Si": 0.45}}, "the_slab's_gap_on_these_k_points_eV": 1.45}, "frozen_removal_energy": {"about": "The energy to take the kicked atoms far away with every atom frozen, theirs and the slab's, as single points on the r²SCAN structure. The slab and the free atoms are each neutral, and each the lowest that a few starting spins led to. The other methods start from r²SCAN's electronic states, and only rVV10 has long-range dispersion. Nothing relaxes, so it's more than a desorption energy.", "eV": {"r²SCAN": 3.68, "r²SCAN+rVV10": 3.81, "PBEsol": 3.88, "RPBE": 3.33, "HSE06": 3.62}, "the_methods": "agree that it costs energy", "spread_eV": 0.55, "spread_%_of_r²SCAN's": 14.8, "moments_in_r²SCAN_μB": {"free Br": 1, "the slab that is left": 1.0}}, "trials_in_r²SCAN": [{"kick_eV": 4.566, "outcome": "Br comes clear, but would fall back", "after_fs": 157, "steps_calculated": 72, "highest_rise_Å": 2.72, "kinetic_energy_along_the_normal_eV": 0.3, "binding_that_remains_eV": 0.41, "spare_eV": -0.16, "gained_by_changes_of_spin_state_eV": 0.02, "drift_of_the_total_energy_%_of_the_kick": 1.2}, {"kick_eV": 4.817, "outcome": "Br leaves", "after_fs": 142, "steps_calculated": 65, "highest_rise_Å": 2.81, "kinetic_energy_along_the_normal_eV": 0.6, "binding_that_remains_eV": 0.35, "spare_eV": 0.19, "gained_by_changes_of_spin_state_eV": 0.02, "drift_of_the_total_energy_%_of_the_kick": 1.1}, {"kick_eV": 5.448, "outcome": "Br leaves", "after_fs": 113, "steps_calculated": 52, "highest_rise_Å": 2.8, "kinetic_energy_along_the_normal_eV": 1.37, "binding_that_remains_eV": 0.34, "spare_eV": 0.97, "gained_by_changes_of_spin_state_eV": 0.01, "drift_of_the_total_energy_%_of_the_kick": 0.9}], "the_slowest_flight_that_left": {"about": "In r²SCAN, after the kick of 4.817 eV. The rise, the kinetic energy and the pull are along the normal, for the centre of mass of the kicked atoms with any ligands that hung on them, less any that have broken away. Their moment is that within the PAW spheres, which hold only part of it.", "columns": ["fs", "rise_Å", "kinetic_energy_eV", "the_cell's_potential_energy_eV", "pull_back_eV_per_Å", "moment_μB"], "rows": [[16.19, 0.53, 3.95, 0.81, 2.31, 0.0], [33.79, 1.03, 2.8, 1.79, 2.2, 0.0], [55.79, 1.54, 1.76, 2.79, 1.86, 0.0], [82.19, 2.02, 1.0, 3.63, 1.28, 0.0], [117.39, 2.51, 0.68, 3.93, 0.35, 0.42]], "hardest_pull_eV_per_Å": 2.35, "at_a_rise_of_Å": 0.73, "as_Br_comes_clear": {"angle_from_the_normal_deg": 0, "kinetic_energy_of_its_sideways_motion_eV": 0.0, "kinetic_energy_of_the_slab_eV": 0.42, "largest_move_of_an_atom_of_the_slab_Å": 0.29}}, "least_energy_of_a_particle_that_could_give_the_kick": {"about": "By the kinematics of one elastic head-on collision, from the r²SCAN threshold. They hold only for one direct hit from behind the atom, as by an electron that has crossed a thin foil, and aren't thresholds for a plasma's ions.", "an_ion_eV": {"He": 25.8, "Ne": 7.27, "Ar": 5.26, "Kr": 4.68, "Xe": 4.97}, "an_electron_keV": 149.0}, "tests_of_the_method": {"The frozen removal energy in r²SCAN on a Γ-centred 3×3 mesh": {"eV": 3.68, "difference_eV": 0.0, "difference_%": 0.0}, "The frozen removal energy in r²SCAN with harder or semicore PAW files at 600 eV": {"eV": 3.68, "difference_eV": 0.0, "difference_%": 0.1}}, "structure": {"about": "In Å, with atoms counted from 0.", "cell": [[11.531, 0.0, 0.0], [-5.766, 9.986, 0.0], [0.0, 0.0, 24.7]], "symbols": ["Si", "Si", "Si", "Si", "Si", "Si", "Si", "Si", "Si", "Si", "Si", "Si", "Si", "Si", "Si", "Si", "Si", "Si", "H", "H", "H", "H", "H", "H", "H", "H", "H", "Si", "Si", "Si", "Si", "Si", "Si", "Si", "Si", "Si", "Si", "Si", "Si", "Si", "Si", "Si", "Si", "Si", "Si", "Si", "Si", "Si", "Si", "Si", "Si", "Si", "Si", "Si", "Si", "Si", "Si", "Si", "Si", "Si", "Si", "Si", "Si", "H", "H", "H", "Br", "H", "Br", "H", "Br", "H"], "positions": [[1.922, 7.767, 3.496], [5.766, 1.11, 3.496], [3.844, 4.438, 3.496], [5.766, 7.767, 3.496], [9.609, 1.11, 3.496], [7.687, 4.438, 3.496], [-1.922, 7.767, 3.496], [1.922, 1.11, 3.496], [0.0, 4.438, 3.496], [0.0, 6.658, 4.28], [3.844, 0.0, 4.28], [1.922, 3.329, 4.28], [3.844, 6.658, 4.28], [7.687, 0.0, 4.28], [5.766, 3.329, 4.28], [-3.844, 6.658, 4.28], [0.0, 0.0, 4.28], [-1.922, 3.329, 4.28], [1.922, 7.767, 2.0], [5.766, 1.11, 2.0], [3.844, 4.438, 2.0], [5.766, 7.767, 2.0], [9.609, 1.11, 2.0], [7.687, 4.438, 2.0], [-1.922, 7.767, 2.0], [1.922, 1.11, 2.0], [0.0, 4.438, 2.0], [3.844, 6.659, 6.629], [7.685, 0.002, 6.629], [5.765, 3.329, 6.629], [-3.846, 6.659, 6.629], [-5.766, 9.986, 6.628], [-1.922, 3.331, 6.628], [-0.001, 6.658, 6.629], [3.844, 0.002, 6.628], [1.92, 3.331, 6.628], [1.923, 5.55, 7.414], [-0.001, 8.876, 7.414], [3.842, 2.221, 7.415], [5.765, 5.548, 7.415], [3.842, 8.878, 7.415], [7.688, 2.221, 7.415], [-1.924, 5.55, 7.414], [-3.843, 8.878, 7.415], [-0.001, 2.219, 7.415], [5.764, 5.536, 9.769], [3.831, 8.885, 9.768], [7.698, 2.228, 9.768], [-1.935, 5.556, 9.768], [-3.833, 8.885, 9.768], [-0.001, 2.207, 9.769], [1.932, 5.556, 9.768], [-0.001, 8.865, 9.768], [3.831, 2.228, 9.768], [3.843, 4.44, 10.552], [1.921, 7.769, 10.553], [5.765, 1.111, 10.485], [7.687, 4.44, 10.552], [5.765, 7.769, 10.486], [9.608, 1.111, 10.553], [-0.001, 4.44, 10.485], [-1.923, 7.769, 10.553], [1.921, 1.111, 10.553], [1.921, 1.111, 12.043], [-1.923, 7.769, 12.043], [7.687, 4.44, 12.043], [-0.001, 4.441, 12.738], [1.921, 7.769, 12.043], [5.765, 7.77, 12.738], [9.608, 1.111, 12.043], [5.765, 1.112, 12.738], [3.843, 4.44, 12.043]], "held_atoms": [0, 1, 2, 3, 4, 5, 6, 7, 8, 9, 10, 11, 12, 13, 14, 15, 16, 17, 18, 19, 20, 21, 22, 23, 24, 25, 26], "kicked_atoms": [66], "direction_of_the_kick": [0, 0, 1], "moves_of_over_0.2_Å_by_the_end_of_the_trial_at_4.817_eV": {"Si 36": [-0.02, -0.01, 0.24], "Si 42": [0.02, -0.01, 0.24], "Si 44": [0.0, 0.02, 0.24], "Si 48": [-0.03, 0.01, 0.28], "Si 50": [0.0, -0.04, 0.28], "Si 51": [0.03, 0.01, 0.28], "Si 60": [0.0, 0.0, 0.25], "H 63": [0.15, -0.09, 0.12], "H 64": [0.0, 0.18, 0.12], "H 65": [-0.16, -0.09, 0.12], "Br 66": [0.0, 0.0, 2.81], "H 67": [0.0, 0.18, 0.12], "H 69": [-0.15, -0.1, 0.12], "H 71": [0.16, -0.08, 0.12]}}, "run_times": ["r²SCAN relaxation in VASP (72 atoms): 299 s on 32 vCPUs (AMD EPYC).", "single point in VASP (r²SCAN), 9 runs (71 to 72 atoms): 64 to 401 s each on 32 vCPUs (AMD EPYC, Intel Xeon).", "single points of a free atom or molecule in VASP, in several spin states (r²SCAN), 2 runs (1 atoms): 54 to 69 s each on 16 vCPUs (AMD EPYC).", "a leg of a r²SCAN trajectory in VASP, 3 runs (72 atoms): 2,685 to 4,752 s each on 32 vCPUs (AMD EPYC, Intel Xeon).", "single points in VASP (r²SCAN, r²SCAN+rVV10, PBEsol, RPBE), 2 runs (71 to 72 atoms): 172 to 245 s each on 32 vCPUs (AMD EPYC).", "single points of a free atom or molecule in VASP, in several spin states (r²SCAN, r²SCAN+rVV10, PBEsol, RPBE) (1 atoms): 83 s on 16 vCPUs (AMD EPYC).", "r²SCAN single point in VASP, with Bader's charges by critic2 (72 atoms): 149 s on 32 vCPUs (AMD EPYC).", "single points in VASP (r²SCAN, HSE06), 2 runs (71 to 72 atoms): 849 to 1,176 s each on 32 vCPUs (AMD EPYC).", "single points of a free atom or molecule in VASP, in several spin states (r²SCAN, HSE06) (1 atoms): 62 s on 16 vCPUs (Intel Xeon)."]}